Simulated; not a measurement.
{"formula": "CrMn6GaN2", "space_group": "P4/mmm", "property": "magnetic moments under pressure", "method": {"name": "r²SCAN, from cells of slightly less and more volume with the shape and atoms relaxed, at 0 K", "program": "dft", "known_error": "In our tests of r²SCAN on three strongly magnetic metals, the net moment's fall with pressure was within 12% of the measured one in two of them, but three times too small in YFe₂, and in 29 crystals whose d ln m/d ln V was 1 or more, another meta-GGA found no magnetic order in half, and typically differed by a factor of two in the rest."}, "notes": ["r²SCAN can give V, Cr or Mn moments that are too large, or that the real metal lacks, and may then make it far too soft. In one test, on ten metals in which a third or more of the atoms were of those elements and had at least 1 μB, three bulk moduli were 24 to 43% below the measured ones, and the rest within 18%.", "The remaining notes are on the crystal's structure and ground state.", "r²SCAN can give a metal moments that are too large, or that the real one lacks, and can choose the wrong order.", "r²SCAN's large moments on Mn made several metals' volumes over 5% too large in our tests."], "values": {"log_moment_slope_with_log_volume": 0.69, "hydrostatic_bulk_modulus_GPa": 122}, "structure": {"cell": {"a": 4.011, "c": 7.814}, "sites": [["Cr", "1a", 0, 0, 0], ["Mn", "1c", 0.5, 0.5, 0], ["Mn", "1d", 0.5, 0.5, 0.5], ["Mn", "4i", 0, 0.5, 0.252], ["Ga", "1b", 0, 0, 0.5], ["N", "2h", 0.5, 0.5, 0.2523]], "relaxed_in": "r²SCAN", "starting_structure": "a calculated one, made by putting other elements into a structure from the Materials Project or the Crystallography Open Database and relaxing it with the learned potential PET-OMat"}, "ground_state": {"method": "r²SCAN", "program": "dft", "energy_above_hull_meV_per_atom": 7, "magnetic_order": "ferrimagnetic"}, "notes_on_the_results": {"notes": ["With 2% less and more volume (steps of 0.02 in ln V), and the shape and atoms relaxed, in the same magnetic order, the pressure changes by +2.57 and −2.32 GPa, which is a bulk modulus of 122 GPa. Each 1% of volume changes a by 0.35% and c by 0.30%.", "The integral of the spin density's size, which is 2.63 μB per atom, changes by −1.39% when squeezed and by +1.37% when stretched, so d ln m/d ln V is 0.69. The net moment changes by −0.005 and +0.014 μB per formula unit."]}, "run_times": {"this_property": ["r²SCAN relaxation in a fixed cell, 5 runs (10 atoms, 720 k-points, spin-polarised): from 18 s (2 steps) to 26 s (4 steps) on 16 vCPUs, summing to 1.9 min."]}}